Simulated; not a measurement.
{"title": "The residual resistivity of TiC (rock salt) with N on sites of C, 12.0 for each 100 of all its sites, which is 24% of its C sites", "composition, at.%": {"Ti": 50.0, "C": 38.0, "N": 12.0}, "the perfect crystal": "TiC (rock salt), Fm-3m (225)", "series": ["The residual resistivity of TiC (rock salt) with N on sites of C", "The residual resistivity of TiC (rock salt) with defects, about 12 for each 100 of all the crystal's sites", "The residual resistivity of carbides with N on sites of C, about 12 for each 100 of all the crystal's sites"], "method": "The Kubo–Greenwood formula, summed by our own script on the levels and velocities of plane-wave PAW DFT in VASP 6.6.1, in r²SCAN, PBEsol and LDA, all on structures that PBEsol relaxed at 520 eV on 2×2×2 k-points. Each method has one self-consistent run on each cell, on 8 other inequivalent k-points, at 400 eV, with a Gaussian smearing of 0.1 eV and the PBE PAW datasets C, N and Ti_pv. The runs have no spin, and no moments were tried. A periodic cell conducts perfectly by itself, so each one's conductivity, as a mean over directions, was summed with an added scattering rate η of 0.1 to 0.5 eV (a Lorentzian's half width), and fitted to 1/(ρ + aη) + cη. The result is the cells' mean ρ, and the extrapolation is our own. The atoms are at rest, so it leaves out phonons, as well as grain boundaries, surfaces, spin–orbit coupling and localisation beyond the cell.", "structures found by": "Three supercells of different shapes each had 104 Ti and 104 C sites. In each, 25 random C atoms were replaced by N. Each cell was shaken and relaxed on the learned potential PET-MAD, and PBEsol then relaxed its atoms and its cell. The disorder is frozen in, and wasn't annealed. We didn't calculate whether the crystal would hold so much, or would hold it in this form, so a real film may instead have other defects, clusters or a second phase.", "our tests": "We compared about 680 of our results with about 3 defects for each 100 sites, in PBEsol, with the dilute limit by another method and program, which they needn't match exactly. In hosts with ample carriers, about 530 defects with no spin gave a median of 0.99 times that limit, with four fifths between 0.78 and 1.22 times, and all between 0.3 and 2.5. Another 70 weak scatterers, whose limit is under 5 µΩ·cm, gave 0.8 to 2.3 times, and 34 that were run with spin 0.2 to 1.9. In semimetals and other hosts with few carriers, 46 gave 0.1 to 3.3 times. That leaves out the cases that we call unresolved and ten whose guests lay in another place, and no larger amount was compared. The functionals share these errors, so their spread is no bound on them.", "lab check": "This method narrowly passed its lab check on crystals. r²SCAN (or PBEsol, for three with moments) was off by a factor of 1.32 on average, where our limit for passing is 1.35, against the measured residual resistivities of 21 crystals with 2 to 26% of vacancies or solutes. It gave 0.6 to 1.3 times the measured value, but 3.5 times for one nitride whose perfect crystal is unstable. It put in the right order all ten pairs that differ only in amount, and whose measured values differ by over 20%. None had interstitials or exchanged atoms, and none was of NiAl, TiN, Ru, Mo, Rh or Ir.", "doubts": ["Some of these results are doubtful; see the notes after them."], "the methods' range, as % of their mean": 1, "each element's rough share of the states at the Fermi level within the atoms' spheres, in r²SCAN, %": {"Ti": 80, "C": 15, "N": 5}, "the first cell": {"vectors, Å": [[6.414, -8.554, 6.41], [-10.686, -6.411, 0.002], [4.282, -6.419, -10.693]], "atoms, Å": [["C", -2.13, -17.1, -4.26], ["C", -2.13, -8.56, -8.55], ["C", 6.43, -14.97, -2.15], ["C", 2.14, -10.68, -6.42], ["C", 4.28, -8.55, -6.41], ["C", -4.26, -12.83, -6.42], ["C", 2.13, -12.83, -4.27], ["C", 4.28, -10.68, -4.26], ["C", -4.26, -14.97, -4.27], ["C", 2.12, -14.97, -2.14], ["C", 4.29, -12.82, -2.13], ["C", -4.28, -8.55, -6.41], ["C", 4.28, -14.96, 0.0], ["C", 6.42, -12.82, 0.0], ["C", -2.13, -10.7, -6.42], ["C", 0.0, -8.56, -6.41], ["C", 2.15, -6.41, -6.42], ["C", -6.42, -10.68, -6.41], ["C", -2.13, -12.84, -4.28], ["C", 0.01, -10.69, -4.28], ["C", -4.28, -10.69, -4.27], ["C", 2.15, -10.69, -2.13], ["C", 4.28, -8.56, -2.14], ["C", -4.27, -12.84, -2.14], ["C", 0.0, -14.97, -0.02], ["C", 2.15, -12.82, 0.0], ["C", -4.27, -14.99, -0.01], ["C", -4.26, -6.41, -4.27], ["C", -2.14, -14.98, 2.13], ["C", 0.0, -6.41, -4.28], ["C", 2.13, -4.28, -4.29], ["C", -6.41, -8.56, -4.28], ["C", -2.13, -10.7, -2.15], ["C", 2.14, -6.42, -2.15], ["C", -2.13, -12.84, -0.01], ["C", 0.02, -10.69, -0.01], ["C", 2.14, -8.56, -0.01], ["C", 4.28, -6.42, -0.01], ["C", -4.28, -10.68, 0.0], ["C", 0.02, -12.83, 2.13], ["C", 4.28, -8.58, 2.14], ["C", -4.27, -12.83, 2.14], ["C", -6.41, -6.42, -2.12], ["C", 2.16, -12.83, 4.28], ["C", 4.28, -10.7, 4.26], ["C", -4.27, -14.98, 4.28], ["C", -4.26, -8.55, -2.13], ["C", -2.13, -6.41, -2.14], ["C", -8.55, -8.56, -2.15], ["C", -2.14, -8.55, -0.01], ["C", -0.01, -6.41, -0.02], ["C", 2.13, -4.27, -0.02], ["C", -6.41, -8.54, 0.01], ["C", -2.13, -10.69, 2.13], ["C", 0.0, -8.56, 2.12], ["C", 2.14, -6.42, 2.13], ["C", -6.41, -10.67, 2.13], ["C", -2.13, -12.84, 4.28], ["C", 0.02, -10.69, 4.27], ["C", 2.14, -8.56, 4.28], ["C", 4.28, -6.41, 4.29], ["C", 0.0, -17.09, -6.41], ["C", -6.4, -4.28, 0.01], ["C", 0.01, -19.24, -4.27], ["C", -2.15, -4.27, -0.01], ["C", -0.01, -2.13, -0.01], ["C", -2.16, -6.41, 2.13], ["C", -0.01, -4.27, 2.13], ["C", -4.25, -14.96, -8.55], ["C", 2.13, -14.97, -6.42], ["C", 4.28, -12.83, -6.42], ["C", 6.42, -10.69, -6.41], ["C", 2.14, -17.11, -4.27], ["C", 4.28, -14.98, -4.28], ["C", 6.43, -12.84, -4.27], ["C", 2.13, -8.55, -8.56], ["C", 4.28, -6.41, -8.56], ["C", -4.27, -10.7, -8.55], ["C", 0.0, -12.84, -6.42], ["N", 8.56, -12.81, -2.14], ["N", -0.02, -17.09, -2.14], ["N", -0.01, -14.97, -4.28], ["N", 6.44, -10.69, -2.12], ["N", -2.12, -14.99, -2.16], ["N", -2.15, -17.11, -0.02], ["N", 2.13, -8.55, -4.27], ["N", 4.27, -6.42, -4.28], ["N", 0.0, -12.85, -2.15], ["N", 4.3, -10.7, 0.01], ["N", 4.29, -12.82, 2.13], ["N", 6.4, -10.71, 2.12], ["N", -2.12, -8.54, -4.27], ["N", 0.0, -8.55, -2.15], ["N", -6.42, -10.7, -2.15], ["N", 2.17, -10.7, 2.14], ["N", 0.0, -4.28, -2.15], ["N", 6.43, -17.12, -4.29], ["N", 8.56, -14.97, -4.27], ["N", -4.29, -6.4, 0.02], ["N", -8.54, -6.41, 0.01], ["N", -4.28, -8.53, 2.15], ["N", -2.12, -14.96, -6.41], ["N", -2.12, -12.84, -8.56], ["N", 0.0, -10.71, -8.56], ["Ti", 6.42, -12.83, -6.42], ["Ti", 2.15, -19.25, -4.28], ["Ti", 4.29, -17.1, -4.28], ["Ti", 6.41, -14.97, -4.28], ["Ti", 8.56, -12.84, -4.29], ["Ti", 0.02, -12.83, -8.54], ["Ti", 2.14, -10.68, -8.55], ["Ti", 4.28, -8.55, -8.56], ["Ti", -2.13, -17.1, -6.42], ["Ti", 0.02, -14.97, -6.42], ["Ti", 2.15, -12.83, -6.41], ["Ti", 4.28, -10.69, -6.42], ["Ti", 0.02, -17.1, -4.29], ["Ti", 2.15, -14.97, -4.28], ["Ti", 4.28, -12.83, -4.28], ["Ti", 6.41, -10.7, -4.28], ["Ti", 0.01, -19.25, -2.14], ["Ti", 2.14, -17.11, -2.14], ["Ti", 4.28, -14.97, -2.14], ["Ti", 6.41, -12.84, -2.15], ["Ti", -4.27, -12.83, -8.55], ["Ti", -2.13, -10.69, -8.55], ["Ti", 0.0, -8.55, -8.55], ["Ti", 2.14, -6.42, -8.56], ["Ti", -4.27, -14.97, -6.42], ["Ti", -2.13, -12.83, -6.42], ["Ti", 0.01, -10.68, -6.42], ["Ti", 2.15, -8.55, -6.42], ["Ti", 4.28, -6.42, -6.41], ["Ti", -2.14, -14.96, -4.28], ["Ti", 0.01, -12.83, -4.28], ["Ti", 2.14, -10.69, -4.28], ["Ti", 4.28, -8.56, -4.28], ["Ti", -2.13, -17.11, -2.17], ["Ti", 0.02, -14.96, -2.13], ["Ti", 2.14, -12.83, -2.14], ["Ti", 4.28, -10.7, -2.15], ["Ti", 0.0, -17.1, 0.0], ["Ti", 2.15, -14.97, 0.0], ["Ti", 4.28, -12.83, 0.0], ["Ti", 6.42, -10.69, 0.0], ["Ti", -4.27, -10.69, -6.41], ["Ti", -2.14, -8.55, -6.41], ["Ti", 0.0, -6.42, -6.42], ["Ti", 2.15, -4.28, -6.42], ["Ti", -4.28, -12.83, -4.28], ["Ti", -2.13, -10.68, -4.28], ["Ti", 0.01, -8.56, -4.29], ["Ti", 2.15, -6.42, -4.28], ["Ti", -4.28, -14.96, -2.14], ["Ti", -2.13, -12.83, -2.14], ["Ti", 0.0, -10.69, -2.15], ["Ti", 2.15, -8.56, -2.14], ["Ti", 4.28, -6.41, -2.14], ["Ti", -2.13, -14.97, 0.0], ["Ti", 0.01, -12.83, -0.01], ["Ti", 2.14, -10.69, 0.0], ["Ti", 4.28, -8.56, 0.01], ["Ti", -2.13, -17.1, 2.14], ["Ti", 0.01, -14.97, 2.14], ["Ti", 2.14, -12.83, 2.14], ["Ti", 4.28, -10.67, 2.15], ["Ti", -6.41, -10.69, -4.28], ["Ti", -4.27, -8.55, -4.27], ["Ti", -2.13, -6.42, -4.28], ["Ti", 0.01, -4.29, -4.28], ["Ti", -4.28, -10.69, -2.14], ["Ti", -2.14, -8.56, -2.14], ["Ti", 0.0, -6.43, -2.14], ["Ti", 2.14, -4.28, -2.14], ["Ti", -4.27, -12.82, 0.0], ["Ti", -2.13, -10.69, 0.0], ["Ti", 0.0, -8.55, -0.01], ["Ti", 2.14, -6.41, 0.0], ["Ti", -4.27, -14.96, 2.14], ["Ti", -2.13, -12.83, 2.13], ["Ti", 0.01, -10.69, 2.13], ["Ti", 2.14, -8.55, 2.13], ["Ti", 4.28, -6.41, 2.14], ["Ti", -2.13, -14.96, 4.27], ["Ti", 0.01, -12.83, 4.27], ["Ti", 2.14, -10.69, 4.28], ["Ti", 4.28, -8.54, 4.28], ["Ti", -6.41, -8.56, -2.14], ["Ti", -4.27, -6.42, -2.14], ["Ti", -2.13, -4.28, -2.14], ["Ti", 0.01, -2.14, -2.14], ["Ti", -6.41, -10.7, 0.0], ["Ti", -4.27, -8.56, 0.0], ["Ti", -2.14, -6.42, 0.0], ["Ti", 0.0, -4.28, 0.0], ["Ti", -4.27, -10.69, 2.14], ["Ti", -2.13, -8.56, 2.13], ["Ti", 0.0, -6.41, 2.14], ["Ti", 2.13, -4.28, 2.14], ["Ti", -4.27, -12.83, 4.27], ["Ti", -2.13, -10.69, 4.27], ["Ti", 0.0, -8.55, 4.27], ["Ti", -8.55, -8.55, 0.0], ["Ti", -6.41, -6.42, -0.01], ["Ti", -4.28, -4.27, 0.0], ["Ti", -2.13, -2.13, 0.01], ["Ti", 0.01, -21.38, -4.28], ["Ti", -6.42, -8.56, 2.13]]}, "notes_on_the_results": {"doubts": ["In r²SCAN, PBEsol and LDA a higher range of η moves the value by over 20%.", "The perfect crystal should give zero, but gives 3.3 µΩ·cm in r²SCAN, 7.7 µΩ·cm in PBEsol and 8.7 µΩ·cm in LDA, as the fit can take low transitions between a crystal's own bands for scattering. So the method may not resolve this value, which could be much too high."]}, "run_times": ["relaxations with the learned potential PET-MAD, and not DFT, 4 runs (208 atoms): 20 to 32 s each on 4 vCPUs (AMD EPYC, Intel Xeon).", "PBEsol relaxation, in VASP, 5 runs (208 atoms): 537 to 2,529 s each on 32 vCPUs (AMD EPYC).", "r²SCAN single point with optical matrix elements, in VASP, 6 runs (208 atoms): 1,675 to 2,617 s each on 32 vCPUs (AMD EPYC, Intel Xeon).", "PBEsol single point with optical matrix elements, in VASP, 6 runs (208 atoms): 1,161 to 1,711 s each on 32 vCPUs (AMD EPYC, Intel Xeon).", "LDA single point with optical matrix elements, in VASP, 6 runs (208 atoms): 1,194 to 2,766 s each on 32 vCPUs (AMD EPYC, Intel Xeon)."]}